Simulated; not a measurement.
{"formula": "Mg6IrZn12", "space_group": "R-3", "property": "optical response and colour of a metal", "method": {"name": "r²SCAN", "program": "dft", "known_error": "In our tests on 21 metals, its reflectance near 633 nm missed the measured one by 4 percentage points in the median, but by 19 to 28 in copper, TiN and AuAl₂, and in an earlier test by 38 in VN."}, "notes": ["The spectrum is that of independent particles, without local fields or spin–orbit coupling. The free electrons' damping isn't calculated, but taken as 0.1 eV. The transitions between bands are smeared by 0.1 eV, and their lifetimes, which would smooth peaks and dips, are left out.", "A reflectance is a flat surface's at normal incidence, and the colour is that of its mirror reflection in daylight. They and ε are means over polarisations. The film is free-standing and has that mean ε, and the sunlight is AM1.5G. The sphere is far smaller than the wavelength, and a value for a range is a mean over photon energy.", "The lowest plasmon is taken as the first energy at which ε₁ rises through zero with an ε₂ under 2, or under 5 if that zero is sharp. The strongest peak of energy loss can lie far higher. Over 8 eV ε₁ often grazes zero, so the plasmon can be many eV wide, and another zero could have counted. Its energy hasn't been tested against measurement."], "structure": {"cell": {"a": 9.908, "c": 10.979}, "sites": [["Mg", "18f", 0.0279, 0.4293, 0.7138], ["Ir", "3a", 0, 0, 0], ["Zn", "18f", 0.0495, 0.1776, 0.8114], ["Zn", "18f", 0.0531, 0.8692, 0.4037]], "relaxed_in": "r²SCAN", "starting_structure": "a calculated one from the Alexandria database"}, "values": {"unscreened_plasma_energy_of_free_electrons_eV": 5.07, "least_unscreened_plasma_energy_over_polarisations_eV": 4.46, "polarisation_of_plasmon_and_onset": "across c", "lowest_plasmon_eV": 12.6, "interband_onset_eV": null, "reflectance_percent": {"450 nm": 70, "550 nm": 72, "633 nm": 74, "650 nm": 75}, "permittivity_at_633_nm": {"ε1": -19, "ε2": 23}, "interband_ε2": {"0.5 eV": 120, "0.75 eV": 75, "1 eV": 68, "1.25 eV": 50, "1.5 eV": 37, "2 eV": 22, "3 eV": 12, "5 eV": 3.5}, "plasmonic_quality_−ε1/ε2_at_633_nm": 0.85, "colour_CIELAB": {"L*": 88, "a*": 0, "b*": 2, "C*": 2}, "sunlight_absorbed_by_an_opaque_piece_percent": 25, "daylight_through_a_10_nm_film_percent": 18, "width_of_hyperbolic_range_eV": 0.0, "absorption_of_a_small_sphere_in_water_um2_per_um3": {"400 to 700 nm": 11, "700 to 1350 nm": 2.5}, "mean_interband_ε2_from_800_to_2500_nm": 66}, "ground_state": {"method": "r²SCAN", "program": "dft", "energy_above_hull_meV_per_atom": 91, "magnetic_order": "none"}, "notes_on_the_results": {"notes": ["The free electrons' plasma energy is 5.07 eV (5.3 across c and 4.5 along c). The plasmon is given for light polarised across c, where the crystal conducts best. With the transitions between bands, the lowest plasmon lies at 12.60 eV, where that polarisation's ε₁ rises through zero and ε₂, with the free electrons' part, is 0.74.", "For light polarised across c, the ε₂ of the transitions between bands is already over 1 at 0.3 eV, the lowest energy that is looked at, so no onset is given. A clear window, in which it stays under 1 just above the plasmon, is looked for only where the plasmon lies under 5 eV.", "At 633 nm, depending on the polarisation, it reflects 77% across c and 69% along c, a contrast of 7 points by the unrounded values.", "The absorption of a small sphere of it in water has no strong, clear peak between 0.5 and 5 eV, but rises to 106 μm² per μm³ by 5 eV. The sphere's plasmon needs ε₁ near −3.5 and a small ε₂."]}, "run_times": {"this_property": ["r²SCAN single point with independent-particle optics (19 atoms, 196 k-points, 98-point k-mesh for the optics, 211 bands, k·p interpolation between the k-points): 78 s on 16 vCPUs (Intel Xeon)."]}}